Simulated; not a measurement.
{"material": "amorphous Ta₅₂Ni₄₈", "family": "amorphous metals", "design": {"base": "Ta", "second": "Ni", "second_percent": 48, "third": null, "third_percent": 0, "fourth": null, "fourth_percent": 0}, "nominal_atomic_percent": {"Ni": 48.0, "Ta": 52.0}, "method": "One cell of this glass, which learned potentials quenched from the melt and DFT then relaxed. One cell's values scatter about the glass's. So fast a quench leaves more disorder than a real glass has, and the composition may really crystallise or unmix. VASP then calculated the cells in r²SCAN at one k-point, without spin. A cell counts as relaxed if no force is over 0.15 eV/Å. For the moduli, our DFT code relaxed the atoms of this cell further, to a tolerance of 0.01 eV/Å, in r²SCAN at one k-point, at VASP's volume and with spin treated as in VASP. Atoms moved by up to 0.38 Å, so the moduli are of a slightly different structure from the other values'. Our DFT code then relaxed the atoms again under each of six strains, at ±1%. A cell gives no moduli if an atom then moves by over 0.15 Å. One k-point is coarse for a metal, so a finer mesh could move the moduli either way. The moduli are Voigt's averages, an upper bound. Neighbours are counted within the mean of their solid-angle shells, and their means are over the atoms. The mean bond length averages each kind of bond's median. The formation energy is from the elements' crystals and molecules, whose runs had their own cutoff and k-meshes, with no correction.", "check_against_measurements": {"summary": "Against measurements on amorphous metals, this method's mean error, and its root-mean-square error in a change, were: density 3% high and 9% (31 cases); Young's modulus 9% low and 17% (58 cases, and 2 with no value). Over amorphous materials of all sorts, they were 1% high and 2% for 50 bond lengths, and 1% high and 13% for 53 coordination numbers. No formation energy or thermal conductivity was compared. Magnetisations were compared almost only for alloys rich in Fe, Co and Ni. The spins start parallel, so a dilute alloy can keep a moment here and really be no ferromagnet, as Co₄₅Y₅₅ did, with 0.12 T. Moduli for which DFT relaxed the atoms under strain, as here, weren't compared with measurements. In those that were, a learned potential proposed how the atoms shift, which relaxes them less fully, and so gives stiffer values. So this record's method is probably further below measured moduli, on average, than that comparison shows.", "properties": {"density": {"bar": "missed, with an error in a change of 9%, against a bar of 5.5% and 80% for predicting no change", "least_change_taken_as_resolved": "10%"}, "Young's modulus": {"bar": "unchecked", "least_change_taken_as_resolved": "22%"}}}, "atoms_in_the_cell": {"Ni": 48, "Ta": 52}, "density_g_per_cm3": 13.97, "youngs_modulus_gpa": 142.059, "mean_coordination": 12.38, "mean_bond_length_angstrom": 2.738, "formation_energy_ev_per_atom": -0.104, "bulk_modulus_gpa": 214.053, "shear_modulus_gpa": 51.123, "failures": [], "structure_from_the_learned_potential": {"cubic_cell_side_angstrom": 11.343, "positions_angstrom": {"Ni": [[10.225, 5.734, 6.825], [4.359, 7.537, 8.782], [3.594, 9.954, 1.18], [4.025, 9.924, 9.406], [0.542, 0.917, 0.804], [2.544, 7.221, 6.91], [5.553, 2.44, 3.807], [0.578, 1.48, 7.182], [10.709, 4.973, 0.566], [0.721, 4.853, 10.025], [2.844, 0.8, 2.509], [6.832, 8.313, 6.388], [10.923, 6.958, 8.816], [4.394, 2.476, 1.658], [7.145, 5.823, 5.314], [2.929, 5.082, 5.581], [8.535, 3.374, 11.241], [8.455, 5.89, 0.442], [10.355, 2.685, 1.469], [1.833, 5.786, 0.806], [8.961, 10.895, 8.22], [11.073, 3.492, 8.038], [5.969, 10.358, 4.884], [8.237, 10.038, 10.537], [7.902, 2.12, 2.017], [9.003, 4.457, 2.191], [3.31, 7.465, 4.564], [0.709, 2.085, 3.077], [2.423, 5.677, 3.237], [4.0, 6.039, 10.913], [9.028, 8.345, 7.646], [9.655, 5.211, 4.449], [1.042, 10.603, 2.51], [7.117, 0.641, 9.229], [9.799, 2.82, 3.839], [2.215, 6.502, 9.46], [0.003, 7.959, 6.76], [2.705, 8.009, 11.217], [10.916, 2.817, 10.503], [5.128, 8.246, 11.044], [7.527, 6.356, 2.923], [8.69, 7.437, 9.903], [5.769, 9.292, 2.075], [3.871, 4.755, 1.628], [7.623, 0.743, 4.009], [1.83, 9.263, 5.754], [7.669, 10.997, 1.449], [5.71, 10.912, 7.508]], "Ta": [[10.402, 9.368, 9.589], [9.491, 4.953, 9.493], [4.802, 1.743, 8.584], [2.721, 2.766, 6.642], [2.057, 2.791, 9.324], [7.462, 6.176, 7.779], [7.554, 8.166, 0.744], [0.244, 4.62, 2.796], [6.346, 6.15, 10.263], [8.213, 9.369, 3.262], [7.513, 3.73, 4.057], [10.202, 9.554, 1.191], [9.934, 7.041, 2.492], [6.838, 3.615, 8.973], [11.224, 10.364, 7.012], [2.672, 0.088, 7.885], [2.971, 3.067, 3.781], [3.383, 0.909, 11.166], [5.876, 7.917, 4.136], [8.36, 10.241, 5.925], [0.328, 0.499, 9.512], [1.42, 10.028, 11.303], [0.101, 7.29, 11.172], [1.229, 5.322, 7.556], [5.447, 0.351, 2.486], [1.348, 8.017, 2.311], [5.512, 3.689, 6.251], [0.262, 3.655, 5.449], [4.215, 9.247, 6.623], [1.467, 0.559, 4.909], [0.731, 6.677, 4.863], [6.688, 8.923, 8.827], [7.116, 1.452, 6.522], [3.366, 9.801, 3.688], [9.978, 0.491, 2.836], [9.919, 1.217, 5.73], [4.388, 3.616, 10.79], [5.774, 10.588, 11.036], [9.21, 1.948, 8.701], [4.963, 5.238, 3.798], [4.084, 4.869, 8.41], [8.669, 3.816, 6.666], [4.886, 6.523, 6.404], [1.769, 8.804, 8.698], [6.515, 4.441, 1.368], [10.919, 9.412, 4.236], [9.079, 7.476, 5.274], [4.361, 0.861, 5.421], [9.345, 0.833, 11.326], [1.714, 3.143, 0.855], [4.156, 7.288, 1.88], [6.414, 1.829, 11.323]]}}, "structure_relaxed_by_dft": {"cubic_cell_side_angstrom": 11.327, "positions_angstrom": {"Ni": [[10.208, 5.726, 6.874], [4.455, 7.512, 8.739], [3.664, 9.877, 1.164], [4.105, 9.937, 9.259], [0.51, 0.951, 0.808], [2.531, 7.224, 6.927], [5.536, 2.41, 3.651], [0.61, 1.494, 7.223], [10.652, 4.919, 0.532], [0.788, 4.828, 10.047], [2.792, 0.749, 2.402], [6.851, 8.369, 6.401], [10.989, 6.898, 8.881], [4.309, 2.429, 1.612], [7.115, 5.869, 5.235], [2.904, 5.071, 5.554], [8.511, 3.397, 11.249], [8.424, 5.89, 0.428], [10.283, 2.703, 1.51], [1.816, 5.776, 0.847], [9.011, 10.874, 8.239], [11.047, 3.512, 8.001], [6.028, 10.342, 4.938], [8.3, 10.148, 10.495], [7.842, 2.122, 2.027], [8.937, 4.521, 2.22], [3.279, 7.429, 4.554], [0.68, 2.097, 3.092], [2.389, 5.645, 3.227], [3.995, 6.026, 10.903], [9.042, 8.303, 7.641], [9.634, 5.202, 4.504], [0.906, 10.709, 2.638], [7.149, 0.665, 9.161], [9.726, 2.839, 3.867], [2.274, 6.495, 9.44], [0.027, 7.935, 6.864], [2.636, 7.946, 11.263], [10.915, 2.823, 10.482], [5.102, 8.232, 10.993], [7.326, 6.511, 2.748], [8.73, 7.384, 9.846], [5.84, 9.149, 2.006], [3.873, 4.737, 1.605], [7.557, 0.773, 3.998], [1.816, 9.186, 5.68], [7.652, 10.959, 1.403], [5.802, 10.859, 7.458]], "Ta": [[10.442, 9.333, 9.592], [9.471, 4.95, 9.446], [4.824, 1.68, 8.552], [2.761, 2.762, 6.615], [2.019, 2.711, 9.286], [7.395, 6.155, 7.769], [7.627, 8.22, 0.585], [0.165, 4.687, 2.773], [6.335, 6.068, 10.284], [8.138, 9.394, 3.251], [7.446, 3.76, 4.044], [10.164, 9.597, 1.22], [9.86, 7.084, 2.548], [6.854, 3.582, 8.918], [11.288, 10.325, 7.003], [2.722, 0.081, 7.72], [2.976, 3.038, 3.773], [3.367, 0.845, 11.075], [5.796, 7.974, 4.199], [8.445, 10.266, 5.922], [0.427, 0.384, 9.529], [1.412, 9.984, 0.202], [0.03, 7.239, 11.256], [1.267, 5.29, 7.572], [5.406, 0.274, 2.379], [1.29, 8.015, 2.435], [5.508, 3.686, 6.211], [0.274, 3.655, 5.432], [4.197, 9.258, 6.578], [1.512, 0.61, 4.948], [0.703, 6.662, 4.918], [6.757, 8.87, 8.83], [7.14, 1.445, 6.476], [3.344, 9.84, 3.683], [9.9, 0.507, 2.921], [9.958, 1.264, 5.801], [4.34, 3.556, 10.747], [5.782, 10.558, 10.938], [9.251, 1.943, 8.716], [4.907, 5.252, 3.794], [4.118, 4.851, 8.406], [8.65, 3.824, 6.645], [4.881, 6.489, 6.401], [1.859, 8.827, 8.79], [6.451, 4.387, 1.379], [10.825, 9.392, 4.275], [9.045, 7.459, 5.317], [4.41, 0.848, 5.314], [9.367, 0.892, 0.041], [1.713, 3.131, 0.872], [4.087, 7.275, 1.902], [6.43, 1.82, 11.269]]}}, "run_times": ["tight r²SCAN relaxation in our DFT code, 6 runs (100 atoms): 61 to 149 s each on 16 vCPUs (AMD EPYC, Intel Xeon).", "r²SCAN relaxations in our DFT code at a strain of each sign, 27 runs (100 atoms): 101 to 343 s each on 16 vCPUs (AMD EPYC, Intel Xeon)."]}